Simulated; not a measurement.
{"formula": "La6CoIn2N", "space_group": "P-1", "property": "magnetic ground state among collinear orders", "method": {"name": "r²SCAN", "program": "dft", "known_error": "On metals of V to Ni other than oxides and halides in our tests, it told rightly whether a magnet has a net moment or is an antiferromagnet in 82 of 96, made strong magnets' net moments 14% too large on average, and gave moments to 13 of 22 that have no magnetic order. Its competing phases and elements may have used any of our builds. Put on one zero, their energies agreed within 0.13 meV per atom in nine of ten, but about one magnetic run in fifty ended in another state."}, "values": {"magnetic_order": "none", "kind_of_order_is_decided_in_this_method": true, "net_moment_μB_per_formula_unit": 0.0}, "structure": {"cell": {"a": 7.307, "b": 7.309, "c": 7.546, "alpha": 119.34, "beta": 118.82, "gamma": 89.94}, "sites": [["La", "2i", 0.2066, 0.7125, 0.9785], ["La", "2i", 0.272, 0.2504, 0.5444], ["La", "2i", 0.2868, 0.228, 0.0207], ["Co", "1a", 0, 0, 0], ["In", "2i", 0.2514, 0.7476, 0.5001], ["N", "1e", 0.5, 0.5, 0]], "relaxed_in": "r²SCAN", "starting_structure": "a calculated one from the Alexandria database"}, "ground_state": {"method": "r²SCAN", "program": "dft", "energy_above_hull_meV_per_atom": 108}, "notes_on_the_results": {"notes": ["No lower state came from starting with parallel spins. The first, coarse run had moments, which died in the relaxation."]}}